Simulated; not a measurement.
{"material": "amorphous Si₈₀H₁₅C₅ at 2.215 g/cm³", "family": "covalent amorphous films", "design": {"base": "Si", "second": "C", "second_percent": 5, "third": "H", "third_percent": 15, "fourth": null, "fourth_percent": 0, "packing": 97}, "nominal_atomic_percent": {"C": 5.0, "H": 15.0, "Si": 80.0}, "method": "One cell of this glass, which learned potentials quenched from the melt and DFT then relaxed. One cell's values scatter about the glass's. Springs hindered gas molecules from forming while it was hot, and where there is Si they also hinder any O from bonding to C or H. The density is an input. So fast a quench leaves far more dangling bonds than a real film has, and the composition may really crystallise or unmix. VASP then calculated the cells in r²SCAN+rVV10 at one k-point, without spin. A cell counts as relaxed if no force is over 0.15 eV/Å. A learned potential proposes how the ions follow a strain or a field, and directions in which it slides are pinned. That can leave one cell's modulus a fifth too high. The moduli are Voigt's averages, an upper bound. Neighbours are counted within 0.4 Å of the sum of their covalent radii but not across four-membered rings, and their means are over the atoms other than hydrogen. The mean bond length averages each kind of bond's median, and leaves out bonds to hydrogen. The formation energy is from the elements' crystals and molecules, whose runs had their own cutoff and k-meshes, with no correction. The electrons' responses are plain r²SCAN's. The spectrum is of independent electrons on a finer mesh, with the empty bands raised by HSE06's shift. The index is at 633 nm, from ε∞ in a finite field, with that spectrum's dispersion. A defect's absorption can pull a cell's index below √ε∞.", "check_against_measurements": {"summary": "Against measurements on deposited films, at their measured densities, this method's mean error, and its root-mean-square error in a change, were: Young's modulus 15% high and 31% (9 cases, and 4 with no value); index 31% high and 76% (10 cases, and 7 with no value); dielectric constant κ 4% low and 23% (13 cases, and 1 with no value). Over amorphous materials of all sorts, they were 1% high and 2% for 50 bond lengths, and 1% high and 13% for 53 coordination numbers. The index did no better than predicting no change. No formation energy or thermal conductivity was compared.", "properties": {"Young's modulus": {"bar": "missed, with an error in a change of 31%, against a bar of 22% and 143% for predicting no change", "least_change_taken_as_resolved": "37%"}, "dielectric constant κ": {"bar": "missed, with an error in a change of 23%, against a bar of 15% and 40% for predicting no change", "least_change_taken_as_resolved": "27%"}, "mean bond length": {"bar": "missed, with an error in a change of 2.7% among films, against a bar of 2% and 22% for predicting no change", "least_change_taken_as_resolved": "4%"}, "mean coordination number": {"bar": "missed, with an error in a change of 13% (15% among films), against a bar of 10% and 69% for predicting no change", "least_change_taken_as_resolved": "17%"}}, "failed": {"refractive index": "an error in a change of 76%, against a bar of 3.5% and 18% for predicting no change"}}, "atoms_in_the_cell": {"C": 6, "H": 16, "Si": 88}, "density_g_per_cm3": 2.215, "youngs_modulus_gpa": 103.811, "mean_coordination": 3.989, "mean_bond_length_angstrom": 2.304, "formation_energy_ev_per_atom": 0.252, "pressure_gpa": 0.588, "bulk_modulus_gpa": 64.042, "shear_modulus_gpa": 42.205, "failures": [], "structure_from_the_learned_potential": {"cubic_cell_side_angstrom": 12.427, "positions_angstrom": {"C": [[8.747, 8.06, 8.721], [9.228, 7.406, 5.706], [6.834, 5.995, 4.855], [0.625, 9.027, 4.99], [7.706, 5.87, 3.568], [1.324, 8.097, 11.38]], "H": [[0.93, 5.042, 8.898], [1.709, 7.034, 3.478], [0.292, 9.716, 4.207], [3.222, 9.436, 3.776], [2.068, 10.945, 6.806], [9.407, 6.188, 11.668], [3.055, 8.533, 5.808], [9.052, 7.717, 9.715], [10.403, 9.184, 4.003], [6.871, 6.877, 0.133], [5.106, 10.824, 4.118], [9.527, 11.469, 2.624], [7.383, 8.441, 4.031], [1.66, 9.273, 5.207], [7.428, 6.627, 2.822], [9.218, 9.043, 8.574]], "Si": [[3.917, 5.495, 3.014], [12.357, 4.081, 2.632], [7.413, 7.712, 5.341], [2.612, 3.039, 8.979], [0.702, 5.918, 6.421], [0.215, 0.75, 7.788], [2.114, 4.802, 11.754], [5.143, 9.214, 1.366], [7.323, 3.396, 9.303], [9.512, 6.225, 4.173], [4.74, 4.26, 6.649], [3.606, 1.102, 1.099], [10.772, 8.882, 11.367], [6.904, 8.355, 8.783], [4.227, 2.043, 5.986], [10.203, 8.963, 1.259], [10.714, 4.152, 4.342], [9.397, 1.451, 1.591], [9.877, 0.262, 5.622], [9.567, 6.89, 7.512], [3.912, 3.972, 10.602], [0.133, 2.138, 1.288], [11.81, 10.816, 1.113], [11.052, 7.263, 2.721], [5.552, 6.734, 9.703], [7.71, 9.534, 1.372], [6.673, 0.444, 12.024], [2.589, 1.933, 4.395], [7.723, 10.772, 11.809], [11.988, 9.306, 6.523], [9.929, 9.156, 5.43], [5.414, 4.607, 8.934], [7.163, 4.491, 5.993], [11.916, 7.367, 7.874], [6.415, 1.554, 8.16], [0.483, 9.812, 11.67], [2.226, 3.882, 3.057], [7.348, 2.73, 11.557], [11.954, 3.897, 6.289], [0.705, 1.92, 5.817], [2.595, 5.105, 7.716], [9.354, 11.553, 8.652], [4.927, 5.998, 5.056], [8.802, 3.55, 0.822], [8.634, 4.692, 7.819], [2.652, 0.024, 2.913], [7.06, 11.813, 8.668], [4.036, 1.363, 8.197], [7.514, 4.178, 2.728], [6.303, 1.153, 5.733], [10.225, 5.044, 12.17], [0.507, 7.286, 4.33], [6.514, 11.285, 6.449], [9.866, 1.999, 3.876], [3.494, 7.111, 8.679], [1.737, 6.872, 0.314], [9.762, 10.932, 10.817], [12.306, 7.398, 10.282], [2.963, 0.103, 9.881], [0.314, 5.079, 10.298], [10.946, 3.66, 10.393], [12.036, 5.861, 1.153], [10.325, 1.0, 7.776], [4.458, 9.884, 11.601], [2.256, 2.998, 0.885], [2.742, 8.713, 10.309], [1.626, 10.628, 9.718], [4.042, 10.489, 3.122], [1.094, 1.512, 9.833], [10.613, 0.05, 12.347], [4.126, 7.779, 6.481], [11.784, 0.603, 4.476], [0.787, 10.958, 7.59], [5.504, 3.954, 12.266], [4.364, 12.268, 11.734], [5.58, 6.304, 12.044], [0.35, 0.035, 2.467], [8.427, 10.945, 5.233], [3.969, 7.131, 1.243], [5.218, 1.616, 2.755], [8.077, 11.216, 2.925], [7.699, 2.67, 4.564], [11.876, 1.806, 11.488], [10.459, 3.326, 8.048], [6.054, 8.989, 6.714], [5.319, 3.845, 2.148], [6.296, 10.124, 10.137], [7.16, 0.688, 1.892]]}}, "structure_relaxed_by_dft": {"cubic_cell_side_angstrom": 12.427, "positions_angstrom": {"C": [[8.718, 8.175, 8.694], [9.249, 7.416, 5.693], [6.863, 5.942, 4.873], [0.629, 9.099, 5.033], [7.74, 5.819, 3.567], [1.391, 8.09, 11.399]], "H": [[0.978, 5.139, 8.982], [1.759, 7.073, 3.5], [0.29, 9.804, 4.262], [2.719, 9.3, 3.114], [1.993, 11.027, 6.857], [9.516, 6.274, 11.665], [3.048, 8.437, 5.673], [9.009, 7.857, 9.706], [10.454, 9.207, 3.986], [6.933, 6.839, 0.092], [4.563, 10.215, 4.323], [9.682, 11.474, 2.599], [7.4, 8.387, 3.961], [1.659, 9.364, 5.284], [7.441, 6.552, 2.801], [9.186, 9.16, 8.537]], "Si": [[3.978, 5.401, 3.033], [12.387, 4.098, 2.661], [7.418, 7.686, 5.294], [2.674, 3.013, 9.009], [0.662, 5.962, 6.399], [0.14, 0.796, 7.901], [2.187, 4.768, 11.867], [5.183, 9.202, 1.355], [7.344, 3.459, 9.345], [9.535, 6.225, 4.172], [4.94, 4.149, 6.658], [3.588, 0.971, 1.207], [10.875, 8.955, 11.337], [6.856, 8.409, 8.707], [4.216, 2.008, 6.039], [10.221, 8.969, 1.218], [10.72, 4.163, 4.334], [9.519, 1.505, 1.533], [9.967, 12.279, 6.132], [9.53, 6.954, 7.528], [3.944, 3.961, 10.631], [0.108, 2.113, 1.378], [11.803, 10.845, 1.12], [11.064, 7.298, 2.746], [5.553, 6.758, 9.667], [7.742, 9.583, 1.268], [6.749, 0.473, 11.922], [2.496, 1.899, 4.494], [7.734, 10.787, 11.641], [11.956, 9.35, 6.564], [9.915, 9.168, 5.394], [5.407, 4.625, 8.939], [7.221, 4.421, 6.02], [11.89, 7.387, 7.885], [6.501, 1.697, 8.079], [0.579, 9.856, 11.731], [2.24, 3.836, 3.116], [7.45, 2.756, 11.552], [11.975, 3.929, 6.276], [0.62, 1.889, 5.887], [2.332, 5.216, 8.013], [9.314, 11.691, 8.511], [4.944, 5.917, 5.092], [8.864, 3.605, 0.835], [8.623, 4.781, 7.864], [2.534, 12.391, 2.997], [6.954, 11.91, 8.475], [4.157, 1.39, 8.257], [7.589, 4.095, 2.782], [5.962, 0.985, 4.998], [10.305, 5.115, 12.186], [0.557, 7.359, 4.345], [6.405, 11.315, 6.255], [9.859, 2.012, 3.874], [3.492, 7.197, 8.667], [1.8, 6.871, 0.354], [9.796, 10.934, 10.669], [12.348, 7.428, 10.284], [3.032, 0.129, 9.904], [0.335, 5.115, 10.477], [10.985, 3.682, 10.431], [12.106, 5.904, 1.202], [10.268, 1.261, 7.918], [4.501, 9.917, 11.593], [2.274, 2.907, 0.969], [2.792, 8.75, 10.328], [1.681, 10.674, 9.766], [3.8, 10.329, 3.043], [1.148, 1.53, 9.896], [10.631, 0.031, 12.249], [4.112, 7.742, 6.425], [11.575, 0.583, 4.624], [0.727, 11.005, 7.673], [5.566, 3.897, 12.281], [4.419, 12.294, 11.77], [5.632, 6.262, 12.025], [0.228, 0.018, 2.614], [8.376, 10.945, 5.146], [4.05, 7.07, 1.263], [5.358, 1.441, 2.708], [8.208, 11.255, 2.822], [7.735, 2.55, 4.65], [11.926, 1.819, 11.531], [10.509, 3.533, 8.084], [6.024, 8.997, 6.601], [5.396, 3.73, 2.188], [6.234, 10.206, 10.002], [7.309, 0.687, 1.742]]}}, "run_times": ["melt and quenches on learned NEPs in LAMMPS, and an anneal on PET-MAD-S 1.6, 6 runs (110 to 115 atoms): 5,426 to 6,006 s each on 4 vCPUs (AMD EPYC).", "r²SCAN+rVV10 relaxation in VASP, 6 runs (110 to 115 atoms): 467 to 997 s each on 16 vCPUs (AMD EPYC, Intel Xeon).", "r²SCAN response to a field in VASP, 4 runs (110 to 115 atoms): 1,553 to 2,726 s each on 16 vCPUs (AMD EPYC).", "r²SCAN+rVV10 force constants in VASP, 4 runs (110 to 115 atoms): 657 to 1,282 s each on 16 vCPUs (AMD EPYC).", "r²SCAN+rVV10 elastic constants in VASP, 6 runs (110 to 115 atoms): 757 to 1,600 s each on 16 vCPUs (AMD EPYC, Intel Xeon).", "HSE06 levels in VASP, 4 runs (110 to 115 atoms): 99 to 153 s each on 16 vCPUs (AMD EPYC, Intel Xeon).", "r²SCAN optical spectrum in VASP, 4 runs (110 to 115 atoms): 728 to 1,212 s each on 16 vCPUs (AMD EPYC)."]}